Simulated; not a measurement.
{"formula": "TlSb(CO3)2", "space_group": "C2/c", "property": "electric field gradients and quadrupole couplings", "method": {"name": "r²SCAN+rVV10", "program": "dft", "known_error": "In our tests on 74 crystals, 83 quadrupole couplings of various elements lay typically 10% from the measured ones, and within 25% four times in five, though small ones can be far off."}, "notes": ["The gradients are for atoms at rest. Vzz is the tensor's principal value of largest size. A coupling is the size of eQVzz/h, for the isotope's tabulated quadrupole moment Q (Stone, IAEA, INDC(NDS)-0833, 2021). A site's number counts its element's sites in the structure's order.", "Spin–orbit coupling is left out, which can move the gradients at and beside Tl and Sb. In our tests it moved some heavy elements' by next to nothing, and Bi's in Bi₂Se₃ by over half.", "We haven't compared a gradient at Tl with measurement, so the known error doesn't cover it.", "The remaining notes are on the crystal's structure and ground state.", "The gap in r²SCAN+rVV10 is typically 20 to 30% too narrow, by our tests.", "With spin–orbit coupling a gap in r²SCAN+rVV10 is usually too narrow, so it needn't be nearer the real one than the gap without."], "caution": "The crystal's structure or ground state is in some doubt; see the notes after the results.", "structure": {"cell": {"a": 10.645, "b": 8.009, "c": 7.811, "beta": 120.03}, "sites": [["Tl", "4e", 0, 0.0446, 0.25], ["Sb", "4e", 0, 0.5747, 0.25], ["C", "8f", 0.2119, 0.3831, 0.2958], ["O", "8f", 0.0774, 0.3853, 0.1375], ["O", "8f", 0.1857, 0.1927, 0.6987], ["O", "8f", 0.2182, 0.4722, 0.4394]], "relaxed_in": "r²SCAN+rVV10", "starting_structure": "a calculated one from the Alexandria database"}, "values": {"sites": {"Tl": {"Vzz_1e21_V_per_m2": -13.1, "asymmetry": 0.34}, "Sb": {"Vzz_1e21_V_per_m2": -30.2, "asymmetry": 0.48, "Vzz_axis": "along b", "isotope": "121Sb", "quadrupole_coupling_size_MHz": 397, "highest_NQR_line_MHz": 114}, "C": {"Vzz_1e21_V_per_m2": 2.61, "asymmetry": 0.71}, "O1": {"Vzz_1e21_V_per_m2": 11.0, "asymmetry": 0.34, "isotope": "17O", "quadrupole_coupling_size_MHz": 6.79, "highest_NQR_line_MHz": 1.99}, "O2": {"Vzz_1e21_V_per_m2": -12.7, "asymmetry": 0.6, "isotope": "17O", "quadrupole_coupling_size_MHz": 7.88, "highest_NQR_line_MHz": 2.23}, "O3": {"Vzz_1e21_V_per_m2": 10.4, "asymmetry": 0.25, "isotope": "17O", "quadrupole_coupling_size_MHz": 6.46, "highest_NQR_line_MHz": 1.92}}}, "ground_state": {"method": "r²SCAN+rVV10", "program": "dft", "energy_above_hull_meV_per_atom": 37, "magnetic_order": "none"}, "notes_on_the_results": {"notes": ["By Löwdin's projections, Sb's p orbital along the axis of Vzz holds 0.71 electrons, and the two across it 0.47 each on average. These counts move charge from anions to cations, so they compare only between sites with like neighbours, and to about 0.03 electron. In our tests such counts followed large changes of a gradient, but not always those of about 10%.", "The remaining notes are on the crystal's structure and ground state.", "The crystal's relaxation moved far from the starting structure.", "The crystal's strongest bonds, judged by their lengths, formed chains before its relaxation, and now form a three-dimensional network."]}, "run_times": {"this_property": ["r²SCAN+rVV10 single point with electric field gradients (20 atoms, 144 k-points): 17 s on 16 vCPUs (Intel Xeon).", "r²SCAN+rVV10 single point (20 atoms, 144 k-points): 21 s on 16 vCPUs (Intel Xeon).", "Together these used 10 vCPU-minutes."]}}